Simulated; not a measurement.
{"formula": "Nd2Zr2O7", "space_group": "Fd-3m", "property": "the electronic and static permittivities, Born charges and optical vibrations at Γ", "method": {"name": "the dielectric response, starting from the crystal as relaxed in HSE06", "program": "our DFT code", "run_in": "HSE06", "as_run": ["Our DFT code calculated the response to a field and the vibrations at Γ by perturbation theory in HSE06, for the relaxed crystal. The force constants come from a coarser k-mesh than usual, and are corrected by the change that r²SCAN shows between the two."], "by_quantity": ["birefringence: HSE06, of the electrons alone, at long wavelengths; in size", "refractive index: HSE06, of the electrons alone, at long wavelengths"], "in_general": "Perturbation theory gives the electronic permittivity and, except in most magnets, the Born charges. Where it can't take the ground state's functional, another stands in. Harmonic vibrations give the ions' part. Against measurements, r²SCAN's electronic permittivity was typically 5% off (HSE06's 2%), at worst 31% high or 66% low, and the top frequency 3%. Across 120 crystals, r²SCAN's static permittivity was typically 4% off below 20, and 21% above. Our DFT code gives the electrons' response and force constants. A repeat uses VASP. Our own scripts take slopes where runs give only forces or Berry phases, impose symmetry and sum rules, find the modes, and apply Gonze and Lee's formulas.", "caveats": ["Our PAW files hold the 4f electrons of Nd in the core, as those of a trivalent ion, so its 4f moments and levels are left out unless a method treats that shell by name."]}, "notes": ["Our DFT code calculated the response to a field and the vibrations at Γ by perturbation theory in HSE06, for the relaxed crystal. The force constants come from a coarser k-mesh than usual, and are corrected by the change that r²SCAN shows between the two."], "structure": {"origin_choice": 2, "cell": {"a": 10.685}, "sites": [["Nd", "16c", 0, 0, 0], ["Zr", "16d", 0.5, 0.5, 0.5], ["O", "8a", 0.125, 0.125, 0.125], ["O", "48f", 0.4162, 0.125, 0.125]], "relaxed_in": "HSE06", "starting_structure": "a measured one from the Crystallography Open Database"}, "values": {"electronic_permittivity": 4.17, "static_permittivity": 34.1, "refractive_index": 2.042, "birefringence": 0, "lowest_optical_vibration_at_Γ_in_cm⁻¹": 36, "highest_vibration_at_Γ_without_the_longitudinal_shift_in_cm⁻¹": 762, "highest_vibration_at_Γ_with_the_longitudinal_shift_in_cm⁻¹": 762}, "notes_on_the_results": {"notes": ["Electronic permittivity ε∞, with the ions held: 4.17. Well below the gap and above the vibrations, the mean gives a refractive index of 2.042.", "Born charges in e, as means over directions: Nd +4.06, Zr +5.50 (principal values +4.82, +5.85 and +5.85), O1 −2.75, O2 −2.73 (principal values −3.86, −2.42 and −1.91).", "Static permittivity, with the ions free and the cell held: 34.1. Of the 29.9 that the ions add to the mean, 8.00 comes from the vibration at 90 cm⁻¹ (kinetic energy 48% Nd, 37% Zr and 15% O), 7.79 from that at 194 cm⁻¹ (51% Zr and 41% O) and 7.27 from that at 329 cm⁻¹ (51% Zr and 40% O). The polar vibrations' mean frequency, weighted by what each adds and taken over inverse squares, is 135 cm⁻¹.", "Optical vibrations at Γ, without the longitudinal shift, run from 36 to 762 cm⁻¹, and number 63. The lowest one's kinetic energy is 99% Nd, and the highest one's 100% O. With the field that a long polar wave brings, the polar vibrations reach 677 cm⁻¹ at most, so the highest frequency is still the 762 of one that isn't polar."]}, "run_times": {"this_calculation": ["Our DFT code, HSE06 DFPT Γ-point phonons with their ground state (22 atoms, 16 k-points): 13 min on 16 vCPUs (AMD EPYC).", "Our DFT code, r²SCAN DFPT Γ-point phonons with their ground state, 2 runs (22 atoms): 66 s (16 k-points) and 1.9 min (3×3×3 k-mesh) on 16 vCPUs (AMD EPYC).", "Our DFT code, HSE06 single point (22 atoms, 2×2×2 k-mesh): 38 s on 16 vCPUs (Intel Xeon).", "Our DFT code, HSE06 DFPT permittivity and Born charges with their ground state (22 atoms, 2×2×2 k-mesh, 4×4×4 k-mesh for the field's response in a reduced basis, 2×2×2 k-mesh for the exact exchange in that response): 14 min on 16 vCPUs (Intel Xeon).", "Together these used 8.1 vCPU-hours."]}}